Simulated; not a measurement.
{"formula": "C14H14Cl2CuN2", "space_group": "P-1", "property": "effective masses", "method": {"name": "r²SCAN+rVV10 without spin–orbit coupling or phonons, as the bare bands' conductivity masses, averaged over each edge's carriers at 300 K", "program": "The DFT code and BoltzTraP2 26.3.1"}, "notes": ["A carrier's mass is the harmonic mean over directions.", "The distance to the next band is the least at one k-point, among the states within 0.1 eV of the edge.", "The moments are held in their order, which a real crystal may have lost at 300 K. Another order, even of nearly the same energy, can halve or double a heavy mass.", "Values are capped at 50 mₑ. A heavier mass is only rough, and the interpolation's noise can make it far too light.", "The remaining notes are on the crystal's structure and ground state.", "r²SCAN binds monovalent Cu in halides too weakly against divalent Cu and the metal, by 0.3 to 0.5 eV for each Cu atom in our tests against measurement. So it makes the real CuCl, CuBr and CuI unstable, and halides with less Cu too stable.", "Without a U, the gap in r²SCAN+rVV10 of a compound with moments on an open d shell can be several times too narrow.", "r²SCAN+rVV10 can choose the wrong magnetic order, or give one to a crystal that really has none."], "caution": "Some of these results are doubtful; see the notes after them.", "values": {"electron_mass_mₑ": "over 50", "electron_masses_by_direction_mₑ": {"at 5° from [1−10]": "over 50", "at 8° from the normal to the ab plane": "over 50", "at 13° from [110]": "over 50"}, "electron_density_of_states_mass_mₑ": 15, "effective_density_of_conduction_states_at_300_K_per_cm3": 1.5e+21, "distance_to_the_next_conduction_band_of_its_spin_eV": 0.0, "hole_mass_mₑ": 4.4, "hole_masses_by_direction_mₑ": {"at 4° from [1−10]": 1.7, "at 9° from the normal to the ab plane": 20, "at 14° from [110]": 38}, "hole_density_of_states_mass_mₑ": 4.8, "effective_density_of_valence_states_at_300_K_per_cm3": 2.6e+20, "distance_to_the_next_valence_band_of_its_spin_eV": 0.0}, "structure": {"cell": {"a": 8.077, "b": 9.547, "c": 9.757, "alpha": 66.47, "beta": 88.61, "gamma": 81.31}, "sites": [["N", "2i", 0.0369, 0.2935, 0.2651], ["N", "2i", 0.201, 0.0125, 0.3553], ["H", "2i", -0.0068, 0.6603, 0.3988], ["H", "2i", 0.0747, 0.8021, 0.0179], ["H", "2i", 0.1791, 0.0773, 0.6791], ["H", "2i", 0.159, -0.0016, 0.0538], ["H", "2i", 0.1829, 0.7875, 0.7577], ["H", "2i", 0.1996, 0.5264, 0.134], ["H", "2i", 0.2887, 0.59, 0.7268], ["H", "2i", 0.3023, 0.6326, 0.4469], ["H", "2i", 0.307, 0.0279, 0.9115], ["H", "2i", 0.3543, 0.0529, 0.0736], ["H", "2i", 0.4256, 0.8654, 0.4203], ["H", "2i", 0.4849, 0.2178, 0.7892], ["H", "2i", 0.4751, 0.7499, 0.05], ["H", "2i", 0.4778, 0.5973, 0.2304], ["Cu", "2i", 0.2769, 0.2065, 0.3334], ["C", "2i", 0.0052, 0.2844, 0.9268], ["C", "2i", 0.0362, 0.5503, 0.7913], ["C", "2i", 0.0344, 0.0299, 0.3263], ["C", "2i", 0.0447, 0.0948, 0.6585], ["C", "2i", 0.0504, 0.8127, 0.7249], ["C", "2i", 0.0519, 0.7595, 0.3854], ["C", "2i", 0.0663, 0.5613, 0.1386], ["C", "2i", 0.1768, 0.2373, 0.9228], ["C", "2i", 0.2082, 0.5046, 0.784], ["C", "2i", 0.2227, 0.7436, 0.4136], ["C", "2i", 0.2521, 0.0703, 0.9942], ["C", "2i", 0.2795, 0.3499, 0.8486], ["C", "2i", 0.293, 0.8733, 0.3984], ["C", "2i", 0.4633, 0.3034, 0.8384], ["Cl", "2i", 0.3249, 0.3563, 0.4467], ["Cl", "2i", 0.4652, 0.8547, 0.7311]], "relaxed_in": "r²SCAN+rVV10", "starting_structure": "a measured one from the Crystallography Open Database"}, "ground_state": {"method": "r²SCAN+rVV10", "program": "dft", "energy_above_hull_meV_per_atom": 206, "magnetic_order": "antiferromagnetic"}, "notes_on_the_results": {"notes": ["Electrons: 110 mₑ at 5° from [1−10], 190 at 8° from the normal to the ab plane and 400 at 13° from [110], with a harmonic mean of 180. Their density-of-states mass, with all bands and valleys, is 15.3 mₑ. At the edge's own wavevector, the next band of its spin lies 0.03 eV higher. Among the states within 0.1 eV of the edge, that vertical distance falls to zero.", "The gap of these bands, 1.24 eV, is well under HSE06's, 2.41, but HSE06 can overstate the gaps of such compounds, so either may be the nearer.", "The magnetic cell is twice as large as the crystal's primitive cell. That folds the bands, so the next band can be the same one, brought from another wavevector."], "on_the_method": {"known_error": "We have no test on magnets or on crystals of molecules or on bands as narrow as its electrons' and holes', whose masses depend strongly on the functional, and whose real carriers often hop as small polarons."}}, "run_times": {"this_property": ["r²SCAN+rVV10 single point with band energies, 7 runs (132 atoms, 32 k-points, spin-polarised): from 96 s (bands at 26 k-points) to 12 min (bands at 199 k-points) on 16 vCPUs (Intel Xeon), summing to 54 min.", "BoltzTraP2, band interpolation and Boltzmann transport (132 atoms, 20 bands, 192 irreducible k-points): 6 s on 4 vCPUs (Intel Xeon).", "Together these used 14 vCPU-hours."]}}